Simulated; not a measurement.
{"formula": "CsBiIn2Br6", "space_group": "R3", "property": "relaxed structure and formation energy", "method": {"name": "r²SCAN+rVV10", "program": "dft"}, "notes": ["A learned potential took the relaxation's first steps, and DFT finished it. No distortion of lower symmetry was looked for, except any that an order of spins or orbitals brings, so the crystal may be unstable against one.", "The values with spin–orbit coupling rest on a further run, with no atom moved. All the others leave it out. In our tests on four compounds of Pb, formation energies lay 0.12 eV per atom below measured enthalpies on average without the coupling, and 0.03 below with it.", "The hull is built from a list of measured and predicted phases of these elements, in the same method. Most of those were relaxed by a learned potential and then loosely by DFT, which in a few left the potential's cell as it was.", "Without spin–orbit coupling, which lowers free atoms of Tl, Pb, Bi and Po, the cohesive energy is too high.", "A label such as In1 counts that element's sites, in the structure's order.", "The formation energy is relative to bcc Cs, rhombohedral Bi, fcc In and solid Br₂.", "Our list of phases has no other structure of this formula, so none was compared.", "Without spin–orbit coupling, the gap in r²SCAN+rVV10 of a compound of Pb, Bi or Po can be far wider than the real one, as it is in PbTe and Bi₂Te₃.", "With spin–orbit coupling a gap in r²SCAN+rVV10 is usually too narrow, so it needn't be nearer the real one than the gap without."], "values": {"formation_energy_eV_per_atom": -0.993, "energy_above_hull_meV_per_atom": 134, "cohesive_energy_eV_per_atom": 2.74, "band_gap_eV": 1.89, "gap_is_direct": false, "least_direct_gap_eV": 1.97, "density_g_per_cm3": 4.38, "volume_Å3_per_atom": 39.81, "magnetic_order": "none", "formation_energy_with_spin_orbit_eV_per_atom": -0.955, "band_gap_with_spin_orbit_eV": 1.03, "least_direct_gap_with_spin_orbit_eV": 1.16, "dimensions_of_bonding": 3, "is_polar": true, "nearest_neighbours_Å": {"Bi–Br": 2.82, "In–Br": 3.06, "Cs–Br": 3.62}, "neighbours": {"Cs": "6 Br (3 at 3.62 and 3 at 3.97 Å) [CsBr₆ octahedron, angles 83 to 105°]", "Bi": "6 Br (3 at 2.82 and 3 at 2.95 Å) [BiBr₆ octahedron, angles 86 to 95°]", "In1": "6 Br (3 at 3.06 and 3 at 3.27 Å)", "In2": "6 Br (3 at 3.06 and 3 at 3.43 Å)", "Br1": "1 Bi at 2.82 Å, 2 In at 3.06 and 3.43 Å and 1 Cs at 3.97 Å", "Br2": "1 Bi at 2.95 Å, 2 In at 3.06 and 3.27 Å and 1 Cs at 3.62 Å"}, "lowest_mixture_of_other_formulas": [{"formula": "Cs3In2Br9", "space_group": "P6_3/mmc", "share_of_atoms": 0.467, "formation_energy_eV_per_atom": -1.537, "structure_is_from": "Alexandria"}, {"formula": "InBr3", "space_group": "C2/m", "share_of_atoms": 0.3, "formation_energy_eV_per_atom": -1.007, "structure_is_from": "the Materials Project"}, {"formula": "In7Br9", "space_group": "Pa-3", "share_of_atoms": 0.133, "formation_energy_eV_per_atom": -0.812, "structure_is_from": "the Materials Project"}, {"formula": "Bi", "share_of_atoms": 0.1}], "energy_above_that_mixture_meV_per_atom": 134}, "structure": {"cell": {"a": 7.888, "c": 22.164}, "sites": [["Cs", "3a", 0, 0, 0], ["Bi", "3a", 0, 0, 0.4806], ["In", "3a", 0, 0, 0.2957], ["In", "3a", 0, 0, 0.8184], ["Br", "9b", -0.0466, 0.2677, 0.5532], ["Br", "9b", 0.005, 0.5826, 0.066]], "relaxed_in": "r²SCAN+rVV10", "before_relaxation": {"source": "a calculated one from the Alexandria database", "space_group": "R3", "cell": {"a": 8.274, "c": 22.067}, "sites": [["Cs", "3a", 0, 0, 0], ["Bi", "3a", 0, 0, 0.4825], ["In", "3a", 0, 0, 0.2877], ["In", "3a", 0, 0, 0.8038], ["Br", "9b", 0.0022, 0.2935, 0.5533], ["Br", "9b", 0.0402, 0.6219, 0.0642]]}}, "notes_on_the_results": {"notes": ["Through its 6 Br, Bi shares a face with 1 In, edges with 3 In, and corners with 3 In. Through its 6 Br, In1 shares a face with 1 Bi, and corners with 3 Bi and 6 In (In–Br–In 118 to 156°). Through its 6 Br, In2 shares edges with 3 Bi, and corners with 6 In (In–Br–In 118 to 156°). That count leaves out Cs.", "No moments survive from a start with parallel spins.", "The band gap is indirect, from Γ to a point near k = (0.11, 0.11, 0.83). At their nearest, the two edges' k-points lie 0.30 Å⁻¹ apart. The least direct gap lies at Γ. Here k is in the reciprocal axes of the conventional cell."], "on_the_method": {"known_error": "On compounds with a large volume per atom in our tests, it missed measured formation enthalpies by 0.06 eV per atom and volumes by 1.7% on average. Its competing phases and elements may have used any of our builds. Put on one zero, their energies agreed within 0.13 meV per atom in nine of ten, but about one magnetic run in fifty ended in another state."}}, "run_times": {"relaxation_and_ground_state": ["The learned potential PET-MAD, first guess at the structure, which DFT may not use (10 atoms): 10 s on 4 vCPUs (Intel Xeon).", "r²SCAN+rVV10 single point, 2 runs (10 atoms): 5 s (16 k-points) and 20 s (3×3×3 k-mesh, spin-polarised) on 4 vCPUs (Intel Xeon).", "r²SCAN+rVV10 relaxation, 2 runs (10 atoms): 14 s (3×3×3 k-mesh, 11 steps) and 16 s (100 k-points, 2 steps) on 16 vCPUs (Intel Xeon).", "r²SCAN+rVV10 single point with band energies (10 atoms, 25 k-points, bands at 53 k-points): 10 s on 16 vCPUs (Intel Xeon).", "r²SCAN+rVV10 single point with band energies (10 atoms, 25 k-points, bands at 25 k-points): 18 s on 4 vCPUs (Intel Xeon).", "r²SCAN+rVV10+SOC single point with band energies, 2 runs (10 atoms, 16 k-points): 9 s (bands at 9 k-points) and 13 s (with a search for the band edges over many further k-points) on 16 vCPUs (Intel Xeon).", "Together these used 20 vCPU-minutes."]}}